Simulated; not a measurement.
{"formula": "CsK3Tl2Cl6", "space_group": "C2/m", "property": "refractive index and optical absorption", "method": {"name": "r²SCAN+rVV10 by independent particles, moved to HSE06's gap, without excitons, local fields, phonons or spin–orbit coupling", "program": "dft", "known_error": "In our tests on 54 crystals with direct gaps over 1.2 eV, it missed the refractive index measured below the gap by 3% on average, while Abbe numbers were about a quarter too high, and absorption near the edge was often only half the measured."}, "notes": ["If p, d or f levels of Tl form a band edge, spin–orbit coupling mixes them, which can brighten a weak or forbidden transition, though not one that parity forbids, and can shrink the spread between polarisations.", "The onsets share the error of HSE06's gap. In our tests on ten halides of Tl or Pb, HSE06 without spin–orbit coupling missed the measured gap by 0.3 eV on average, either way.", "In our tests on five halides of Tl or Pb, HSE06's gap with the coupling was 0.4 to 1.0 eV narrower than the measured one.", "Coordinates of k are in the reciprocal axes of the conventional cell.", "The remaining notes are on the crystal's structure and ground state.", "Without spin–orbit coupling, the gap in r²SCAN+rVV10 of a halide of Tl or Pb is typically about 10% too narrow.", "With spin–orbit coupling a gap in r²SCAN+rVV10 is usually too narrow, so it needn't be nearer the real one than the gap without."], "caution": "Some of these results are doubtful; see the notes after them.", "structure": {"cell": {"a": 19.821, "b": 4.481, "c": 9.128, "beta": 104.73}, "sites": [["Cs", "2a", 0, 0, 0], ["K", "2c", 0, 0, 0.5], ["K", "4i", 0.3337, 0, 0.1712], ["Tl", "4i", 0.3317, 0, 0.6661], ["Cl", "4i", 0.1663, 0, 0.585], ["Cl", "4i", 0.1745, 0, 0.0791], ["Cl", "4i", 0.4972, 0, 0.2717]], "relaxed_in": "r²SCAN+rVV10", "starting_structure": "a calculated one from the Alexandria database"}, "values": {"refractive_index_at_long_wavelengths": 1.73, "electronic_permittivity": 2.98, "refractive_index_at_589_nm": 1.76, "refractive_index_at_589_nm_by_polarisation": {"at 49° from c": 1.76, "along b": 1.76, "at 34° from a": 1.77}, "birefringence_at_long_wavelengths": 0.011, "birefringence_at_589_nm": 0.012, "abbe_number": 29, "onset_of_direct_absorption_at_1_per_μm_eV": 5.15, "onset_above_band_gap_eV": 0.08, "onset_of_direct_absorption_at_10_per_μm_eV": 5.35, "direct_absorption_at_589_nm_per_μm": 0, "efficiency_of_an_ideal_solar_cell_0.5_μm_thick_by_direct_absorption_percent": 0.0}, "ground_state": {"method": "r²SCAN+rVV10", "program": "dft", "energy_above_hull_meV_per_atom": 29, "magnetic_order": "none"}, "notes_on_the_results": {"notes": ["Every transition is moved up by 0.65 eV, which makes the least direct gap 5.06 eV, as in HSE06. That is also its band gap.", "The transition across r²SCAN+rVV10's least direct gap, at the zone-boundary point k = (1, 0, −0.5), is forbidden or nearly so: its Kane energy 2|p|²/m is under 0.01 eV. The first transition at that point whose mean Kane energy is 1 eV or more lies 0.07 eV higher.", "Some polarisation reaches 1 per μm at 5.12 eV, and at 5.31 eV all of them do, a spread of 0.19 eV. The first polarisation lies at 26° from c and the last along b, 90° apart.", "Up to 12 eV, the mean ε₂, smoothed by 0.1 eV, has peaks of 2.0 at 5.5 eV, 5.2 at 6.5 eV and 3.0 at 10.9 eV.", "Spin–orbit coupling, which is left out, narrows the least direct gap by 0.23 eV, and may move the onsets by as much."]}, "run_times": {"this_property": ["HSE06 single point with band energies (12 atoms, 15 k-points, bands at 7 k-points): 8 s on 16 vCPUs (AMD EPYC).", "r²SCAN+rVV10 single point with independent-particle optics (12 atoms, 60 k-points, 120 bands, k·p interpolation between the k-points): 82 s on 4 vCPUs (Intel Xeon).", "r²SCAN+rVV10 single point with independent-particle optics (12 atoms, 60 k-points, 1 k-point for the optics, 33 empty bands): 47 s on 4 vCPUs (Intel Xeon).", "Together these used 11 vCPU-minutes."]}}